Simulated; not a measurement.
{"formula": "CsCu2Br2Cl", "space_group": "Cmcm", "property": "orbital make-up of the electronic states", "method": {"name": "r²SCAN+rVV10, with Löwdin's projections of the states", "program": "our DFT code", "known_error": "In our tests on 61 crystals, our DFT code and VASP agreed within 0.05 eV on a centre and 1 point on a share nine times in ten, but another choice of orbitals often changes a share by 10 to 60% of itself, and typically moves a centre by 0.1 eV, or by 0.3 for an early metal's d and 0.7 for a metal's p."}, "notes": ["Our DFT code projects the states on free atoms' orbitals, made orthogonal by Löwdin's method, and our own script averages over energy, so counts and shares are approximate.", "A shell's centre is the mean energy of the middle 80% of its filled states, over all its element's atoms, and its marks are the means around their 10% and 90% points. Its count includes its share of the bonds, so a formally empty shell has one too.", "Energies are from the valence-band top, and states are counted down to −12 eV, or −17 for Cs 5p, Br 4p and Cl 3p. A shell may have gaps between its marks, so its centre is a mean and needn't be a level. Weight in a distant band can pull a mark far out, and the centre too.", "The shares of the highest filled and the lowest empty state are means over any states that are degenerate with them. Those within 0.3 eV can differ, since a flatter band nearby can outweigh that state.", "The empty d shell of Cs isn't projected on, so the other atoms' shares take in part of that weight.", "These states are calculated without spin–orbit coupling, which would split Br 4p and Cs 5p.", "The remaining notes are on the crystal's structure and ground state.", "r²SCAN binds monovalent Cu in halides too weakly against divalent Cu and the metal, by 0.3 to 0.5 eV for each Cu atom in our tests against measurement. So it makes the real CuCl, CuBr and CuI unstable, and halides with less Cu too stable.", "r²SCAN+rVV10 puts Cu's and Ag's filled d levels too high, so such a compound's gap is typically 1 to 2 eV too narrow, and can close."], "caution": "Some of these results are doubtful; see the notes after them.", "structure": {"cell": {"a": 9.703, "b": 11.875, "c": 5.582}, "sites": [["Cs", "4c", 0, 0.1705, 0.25], ["Cu", "8e", 0.3648, 0, 0], ["Br", "8g", 0.2232, 0.8782, 0.25], ["Cl", "4c", 0, 0.6224, 0.25]], "relaxed_in": "r²SCAN+rVV10", "starting_structure": "a calculated one from the Open Quantum Materials Database"}, "values": {"filled_shells": {"Cs 5p": {"electrons_per_atom": 6.0, "centre_eV": -8.36, "lower_mark_eV": -8.5, "upper_mark_eV": -8.0}, "Cu 3d": {"electrons_per_atom": 9.9, "centre_eV": -1.07, "lower_mark_eV": -3.0, "upper_mark_eV": -0.3}, "Br 4p": {"electrons_per_atom": 5.6, "centre_eV": -3.4, "lower_mark_eV": -4.6, "upper_mark_eV": -1.1}, "Cl 3p": {"electrons_per_atom": 5.6, "centre_eV": -4.88, "lower_mark_eV": -5.9, "upper_mark_eV": -1.4}}, "shares_within_0.3_eV_of_the_valence_band_top_percent": {"Cu 3d": 73, "Br 4p": 14, "Cl 3p": 11, "the rest": 1}, "shares_within_0.3_eV_of_the_conduction_band_bottom_percent": {"Br 4p": 8, "Cl 3p": 7, "Cu 3d": 1, "the rest": 84}, "shares_of_the_highest_filled_state_percent": {"Cu 3d": 69, "Cl 3p": 21, "Br 4p": 9, "the rest": 1}, "shares_of_the_lowest_empty_state_percent": {"Cl 3p": 6, "Br 4p": 6, "Cu 3d": 1, "the rest": 87}}, "ground_state": {"method": "r²SCAN+rVV10", "program": "our DFT code", "energy_above_hull_meV_per_atom": 21, "magnetic_order": "none"}, "notes_on_the_results": {"notes": ["The highest energy at which Cs 5p holds most of the states is −8.20 eV, and the next band begins 2.05 eV above that.", "The rest of the states lies in shells that aren't named, such as most elements' outer s, or in no orbital, as between the atoms. At the conduction-band bottom it is so large that the named shells are a poor description. Most metals' empty p shells aren't projected on, so their neighbours' counts and shares take in part of that weight."]}, "run_times": {"this_property": ["Our DFT code, r²SCAN+rVV10 single point with density of states (12 atoms, 80 k-points, 640-point k-mesh for the density of states): 39 s on 16 vCPUs (Intel Xeon)."]}}